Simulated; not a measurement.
{"formula": "Na2SiO3", "space_group": "Cmc2_1", "property": "relaxed structure and ground state", "method": {"name": "AM05", "program": "VASP 6.6.1", "in_general": "The crystal is relaxed with density functional theory in VASP, a plane-wave PAW code, using AM05, a GGA functional, with spin. DFT starts from a learned potential's guess (PET-MAD or PET-OMat) where that lies near the starting structure, and from the starting structure too where the guess goes far. A few collinear magnetic orders are tried wherever a moment survives, and the relaxation keeps the starting symmetry unless such an order lowers it. All this is at 0 K, for perfectly ordered crystals, without zero-point energy, spin–orbit coupling, a Hubbard U or long-range dispersion forces. VASP gives the energies, forces and stresses, and our own optimiser moves the atoms and the cell, with the stress corrected for the finite cutoff."}, "values": {"volume_Å3_per_atom": 13.14, "density_g_per_cm3": 2.57, "band_gap_eV": 4.01, "least_direct_gap_eV": 4.3, "magnetic_order": "none"}, "structure": {"cell": {"a": 10.598, "b": 6.134, "c": 4.849}, "sites": [["Na", "8b", 0.1649, 0.1613, 0], ["Si", "4a", 0, 0.3424, 0.4639], ["O", "4a", 0, 0.4159, 0.1275], ["O", "8b", 0.1296, 0.2122, 0.5185]], "relaxed_in": "AM05", "starting_structure": "a measured one from the Crystallography Open Database", "before_relaxation": {"space_group": "Cmc2_1", "cell": {"a": 10.43, "b": 6.02, "c": 4.81}, "sites": [["Na", "8b", 0.166, 0.161, 0], ["Si", "4a", 0, 0.334, 0.437], ["O", "4a", 0, 0.423, 0.105], ["O", "8b", 0.13, 0.214, 0.5]]}}, "measured": ["Measured at an unlisted temperature: a = 10.430 Å, b = 6.020 Å and c = 4.810 Å (Grund and Pizy, Acta Crystallographica 5, 837, 1952; COD 2310858). The relaxed volume is 4.4% larger. In the measured cell, the relaxed fractional coordinates put every atom within 0.08 Å of its measured place."], "notes_on_the_results": {"notes": ["Relaxed Na₂SiO₃: space group Cmc2_1, 12 atoms in the primitive cell, 13.14 Å³ per atom, 2.57 g/cm³", "Neighbours: Na has 5 O at 2.31 to 2.56 Å [distorted NaO₅ trigonal bipyramid]. Si has 4 O (2 at 1.61, 1 at 1.68 and 1 at 1.69 Å) [SiO₄ tetrahedron, angles 103 to 117°]. O1 has 2 Si at 1.68 and 1.69 Å (134° apart) and 2 Na at 2.42 Å. O2 has 1 Si at 1.61 Å and 4 Na at 2.31 to 2.56 Å. The shortest Na–Si distance is 3.06 Å, Si–Si 3.10 Å and Na–Na 3.13 Å.", "Elemental O couldn't be calculated in AM05, so there is no formation energy.", "Magnetism: no moments survive from a start with parallel spins.", "Band gap (AM05): 4.01 eV, indirect, from the zone-boundary point k = (0, 0, 0.5) to Γ. The least direct gap is 4.30 eV, at Γ. Here k is in the reciprocal axes of the conventional cell."]}, "run_times": {"this_calculation": ["VASP, AM05 single point, 2 runs (12 atoms): 23 s (36 k-points, spin-polarised, light settings) and 39 s (120 k-points) on 16 vCPUs.", "The learned potential PET-OMat, finite-difference Hessian to precondition DFT's relaxation (12 atoms): 9 s on 4 vCPUs (AMD EPYC).", "VASP, AM05 relaxation (12 atoms, 36 k-points, 3 steps): 55 s on 16 vCPUs (AMD EPYC).", "VASP, AM05 single point with band energies (12 atoms, 75 k-points, bands at 120 k-points): 79 s on 16 vCPUs (AMD EPYC).", "Together these used 53 vCPU-minutes."]}}